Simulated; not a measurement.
{"formula": "CaHfS3", "space_group": "Pnma", "property": "point defect", "of": {"defect": "Ca on Hf's site"}, "method": {"name": "HSE06 supercell at one k-point, with the atoms held where r²SCAN left them after a search in PBEsol, and corrected for its size", "program": "VASP 6.6.1, with our DFT code for the band gap and the permittivities, and pydefect 0.10.1 for the correction", "known_error": "This sort of defect wasn't checked systematically, but donors' levels deeper than 0.1 eV were 0.3 eV from measured ones on average, and anion vacancies' 0.5 eV; it binds localised holes less deeply than our study in r²SCAN, by up to 2 eV in the widest gaps."}, "notes": ["Charges from 0 to −2 were calculated, in a supercell of 60 atoms whose images lie 9.6 Å apart. There, at one mean-value k-point, away from Γ, VASP relaxed nine defect structures with PBEsol, and then, with r²SCAN, the best at each charge that the defect held. A relaxation stops, often at its first step in the second functional, once it is predicted to gain under 4 meV more in the first or 8 meV in the second, and that gain is counted. One that runs out of steps may have up to 50 meV left. The size correction (after Kumagai and Oba) uses a static permittivity of 32 to 34 by axis.", "This Ca has no valence electron left to give once the defect's charge is −2, so at 0 the further holes are on the host's atoms. Only the nearest neighbours are listed, so longer bonds may be left out.", "The remaining notes are on the crystal's structure and ground state.", "The gap in r²SCAN is typically 20 to 30% too narrow, by our tests."], "caution": "Some of these results are doubtful; see the notes after them.", "values": {"host_band_gap_eV": 2.34, "stable_charges": null, "transition_levels": [{"charges": "0/-2", "above_valence_band_eV": null, "below_conduction_band_eV": null}]}, "structure": {"cell": {"a": 6.999, "b": 9.562, "c": 6.533}, "sites": [["Ca", "4c", 0.0908, 0.25, 0.4681], ["Hf", "4a", 0, 0, 0], ["S", "4c", 0.4672, 0.25, 0.622], ["S", "8d", 0.1911, 0.5616, 0.6841]], "relaxed_in": "r²SCAN", "starting_structure": "a calculated one from the Materials Project"}, "ground_state": {"method": "r²SCAN", "program": "our DFT code", "energy_above_hull_meV_per_atom": 30, "magnetic_order": "none"}, "notes_on_the_results": {"notes": ["VASP then ran HSE06 on four of the defect's structures and on the perfect cell, with the atoms held. Those are the states that were stable in r²SCAN or might become so, and the hybrid hasn't tested any other charge. The valence-band top is the perfect cell's highest level, moved by r²SCAN's step from its k-point to the true top, and the gap of 2.3 eV is HSE06's by our DFT code. These values leave out spin–orbit coupling, which narrows the ground state's gap by 0.06 eV.", "As the Fermi level rises through the gap, the defect's charge seems to go from 0 to −2. (0/−2) isn't settled: at a charge of −1, the study in r²SCAN, with self-interaction taken out, traps its hole, and the hybrid binds it less than that study does, and by under 0.6 eV if at all, on a structure from that study. Whatever that state's energy, the charges 0 and −2 cross 0.35 eV above the valence-band top and 1.99 eV below the conduction-band bottom. The charge of 0 may not be stable at all, since the state at a charge of −1 may lie lower. No positive state was found to be stable in the gap.", "Counting from the valence-band top, the study from r²SCAN's energies, in the same gap, has (0/−1) unsettled at 0.02 eV; (−1/−2) at 0.38 eV. That study's energy at a charge of −1 isn't plain r²SCAN's, whose self-interaction tends to spread a carrier. The trapped hole's energy is taken from its orbital, as calculated in the same structure without that carrier.", "At a charge of −2, it has 6 S at 2.69 Å, where Hf had 6 S at 2.53 Å. At a charge of 0, it has 6 S at 2.59 to 2.74 Å, where Hf had 6 S at 2.53 Å, and lies 0.3 Å off the site, and 2 S atoms have moved 0.8 to 0.9 Å off their sites, and two S have formed a bond of 2.13 Å.", "With self-interaction taken out, the study in r²SCAN traps a hole 0.38 eV from the valence-band top, at a charge of −1. Methods can differ by half an eV or more on such a carrier, even on one structure.", "No run was made at a positive charge, since the search stops where PBEsol shows no level of the defect's own for more holes, so such a state isn't ruled out.", "These further numbers aren't settled. A state at a charge of −1 isn't counted, since a carrier is bound less than in r²SCAN with its self-interaction taken out. If it is counted, then by HSE06's own states, at 0, −1 and −2, the metastable (−1/−2) lies 0.21 eV above the valence-band top."]}, "run_times": {"this_property": ["Our DFT code, r²SCAN single point (20 atoms, 24 k-points): 15 s on 4 vCPUs (AMD EPYC).", "Our DFT code, HSE06 single point with band energies (20 atoms, 24 k-points, bands at 4 k-points): 3.3 min on 16 vCPUs (AMD EPYC).", "Our DFT code, r²SCAN single point with band energies (20 atoms, 54 k-points, bands at 4 k-points): 21 s on 4 vCPUs (AMD EPYC).", "Our DFT code, r²SCAN DFPT Γ-point phonons, permittivity and Born charges with their ground state (20 atoms, 36 k-points, further k-points of its own for the field's response): 2.5 min on 16 vCPUs (AMD EPYC).", "pydefect, finite-size charge corrections, 15 runs: 2 to 5 s each on 4 vCPUs (AMD EPYC), summing to 45 s.", "Its runs, timed or not, include those on the perfect crystal, and the semilocal search for the defect's structures."]}}